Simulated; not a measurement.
{"formula": "AgCd2GaS4", "space_group": "Pmn2_1", "property": "surface energy and band edges", "of": {"face": "(1 1 0)", "termination": "Ag, with S at 0.13 Å beneath it as cut"}, "method": {"name": "r²SCAN on a slab, with HSE06 for the band edges that are marked so", "program": "dft", "known_error": "In our tests on ten faces, ionisation energies were on average 0.4 eV off in HSE06 and 0.8 in r²SCAN, and up to 1.1 and 1.7 too low (MgO), and seven faces' affinities 0.3 and 0.4 eV off on average, and up to 0.9 and 1.2; the surface energy is untested."}, "notes": ["The cut breaks 5.6 Cd–S (2.54 to 2.55 Å) and 2.8 Ag–S (2.58 Å) bonds per nm², for the two new faces together.", "The slab is bare and stoichiometric. A learned potential (PET-OMat) chose its cut and starting positions, from which r²SCAN relaxed it, with its middle held. A reconstruction may have been missed.", "The remaining notes are on the crystal's structure and ground state.", "r²SCAN puts Cu's and Ag's filled d levels too high, so such a compound's gap is typically 0.6 to 1.1 eV too narrow, and can close."], "structure": {"cell": {"a": 8.179, "b": 6.925, "c": 6.632}, "sites": [["Ag", "2a", 0, 0.1595, 0], ["Cd", "4b", 0.2471, 0.324, 0.496], ["Ga", "2a", 0, 0.8227, 0.4998], ["S", "2a", 0, 0.1338, 0.6144], ["S", "2a", 0, 0.8198, 0.1556], ["S", "4b", 0.2325, 0.675, 0.6125]], "relaxed_in": "r²SCAN", "starting_structure": "a measured one from the Crystallography Open Database", "slab": {"atoms": 48, "thickness_A": 15.9, "surface_cell": {"a": 6.63, "b": 10.72, "gamma": 90.0}}}, "values": {"surface_energy_J_per_m2": 0.36, "ionisation_energy_eV": 6.08, "electron_affinity_eV": 4.5, "ionisation_energy_hse06_eV": 6.52, "electron_affinity_hse06_eV": 4.3, "gap_at_face_eV": 1.59, "tensile_surface_stress_averaged_over_directions_N_per_m": -0.2, "outer_atoms_move_out_from_slab_middle_A": {"Ag": -0.57}}, "ground_state": {"method": "r²SCAN", "program": "dft", "energy_above_hull_meV_per_atom": 0, "magnetic_order": "none"}, "run_times": {"this_property": ["The learned potential PET-OMat, first guess at the structure, which DFT may not use (16 atoms): 6 s on 4 vCPUs (AMD EPYC).", "The learned potential PET-OMat, screening and relaxations of candidate slabs, 3 runs (at most 128 atoms): from 40 s (1 face) to 6.5 min (14 faces) on 16 vCPUs (AMD EPYC), summing to 8.1 min.", "r²SCAN relaxation in a fixed cell, 8 runs (cell with vacuum): from 33 s (32 atoms, 6 k-points, 3 steps) to 4.9 min (48 atoms, 6 k-points, 5 steps) on 16 vCPUs, summing to 19 min.", "r²SCAN single point, 10 runs: from 10 s (16 atoms, 36 k-points) to 74 s (32 atoms, 8 k-points, cell with vacuum) on 4 vCPUs (AMD EPYC), summing to 5.5 min.", "r²SCAN single point, 6 runs (cell with vacuum): from 36 s (32 atoms, 12 k-points) to 1.8 min (48 atoms, 12 k-points) on 16 vCPUs, summing to 7.5 min.", "r²SCAN single point with band energies, 4 runs (48 atoms, cell with vacuum): from 3.5 min (12 k-points, bands at 16 k-points) to 4.2 min (12 k-points, bands at 20 k-points) on 16 vCPUs, summing to 16 min.", "r²SCAN single point with band energies, 2 runs (16 atoms, bands at 1 k-point): 11 s (24 k-points) and 14 s (36 k-points) on 4 vCPUs (AMD EPYC).", "HSE06 single point, 5 runs: from 88 s (16 atoms, 36 k-points) to 12 min (32 atoms, 4 k-points, cell with vacuum) on 16 vCPUs (AMD EPYC), summing to 31 min.", "Together these used 22 vCPU-hours.", "These runs were for 4 cuts of its faces together."]}}